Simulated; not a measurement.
{"step": "Ta(CH3O)4(NH3)* → Ta(CH3OH)(CH3O)3(NH2)*", "face": "ε-TaN(10-11)", "about": "Part of a network of reactions for the thermal atomic layer deposition of TaN on itself. The slab was cut from the crystal at rev-vdW-DF2's lattice (a = 5.210, c = 2.913 Å), and is 9.2 Å thick, with its lowest 58% of atoms held and N outermost. In rev-vdW-DF2 it had the lowest surface energy of 12 endings with the film's own formula, of 4 low-index faces that aren't polar, each in its smallest cell. In rev-vdW-DF2's tests of this slab with Cl, CO and an adatom, a finer k-mesh than the energies' moved an energy of adsorption by up to 0.02 eV (0.7%), a wider cell (where the site was the same) by 0.006 eV (0.3%), and more held layers by 0.03 eV (1.1%), where the percentages are of those energies' mean size. Vibrations are taken on a rigid slab, so by the reduced mass the stretch of a bond to one of its N, other than H's, can be a quarter or more too low. The film is taken to be this form of the crystal, though it may grow in another, or be amorphous.", "method": "Plane-wave PAW DFT in our DFT code. rev-vdW-DF2 made the structures and vibrations, from starts that learned potentials proposed, and r²SCAN+rVV10, optB88-vdW and RPBE are single points on those structures. optB88-vdW is close kin to rev-vdW-DF2, so their agreement shows little, and RPBE has no dispersion, so it binds large fragments too weakly. A star marks what is adsorbed. Each fragment is alone in its cell on a clean face, where a film that grows is crowded and rough. Energies are electronic, with no zero-point energy unless they say so. The slab is Ta84N84, with its lowest 98 atoms held, in a cell of 1.96 nm² by 27.5 Å, with a dipole correction. Its k-mesh is 2×2 shifted for structures and 2×2 shifted for energies, which are extrapolated from a Gaussian smearing of 0.2 eV. Each energy had a search for lower electronic states. rev-vdW-DF2's also tested for a magnet, and the other methods have spin only where it found one. Wavenumbers are with the slab held still, so by the reduced mass the stretch of a bond to one of its atoms is too low, by up to about half where that atom is much the lighter. Reactants and products are each at their lowest found, and apart, from runs that aren't among those timed here. Atoms count as bonded within 1.22 times the sum of their covalent radii plus 0.1 Å, and hollows of different stacking aren't told apart.", "search": "The learned potential PET-MAD began 18 scans and 40 guesses with the bonds half made, and refined the lowest, which it also tried at 24 other places. Another learned potential climbed from 32 copies of the lowest tops. DFT tried 1 of the lowest paths, and a lower one may exist. Moves between sites and conformers are taken to be faster than the step. One calculator jumped between all these structures, which is the likely cause of any warning on its trajectory's energy.", "known_errors": ["Against 15 barriers of small molecules on Ru, Rh, Ir and NiAl, derived from measurements (three are those of functionals that match molecular beams, one of them RPBE), the mean absolute error was 0.41 eV (46% of the mean size) in rev-vdW-DF2, 0.50 (55%) in r²SCAN+rVV10, 0.35 (39%) in optB88-vdW and 0.16 (18%) in RPBE. On average rev-vdW-DF2 put the 7 from the gas 0.56 eV (77%) too low, the 5 splittings on the surface 0.29 eV (31%) too low and the 3 recombinations 0.28 eV (22%) too high. In rev-vdW-DF2, 29 differences between them of over 0.2 eV (0.87 on average) were 58% off, and 86% had the right sign. So rev-vdW-DF2 missed our pass mark (0.2 eV and 25%, with differences under 50% off and 85% right in sign). RPBE met it. Trends between faces are barely tested. No measured case had a halogen, a precursor or a large ligand, or was on Mo or a silicide.", "In all 26 whole reactions that were checked against tabulated enthalpies (of metal halides, carbonyls and RuO₄), all four methods put the way from the gaseous precursor to the film too far uphill, by a mean 1.6 to 1.9 eV a molecule (47% to 57% of the mean size). Their spread doesn't show this error, and how it's shared among the steps is unknown.", "A random 162 steps were searched again on PET-MAD alone, about three times as hard and from another seed. In rev-vdW-DF2 its top was over 0.1 eV lower (about 14% of a typical barrier) in 24, and that much higher in 11. Only 10 of the lower ones were converged saddles that lead to the products, and those were at most 0.5 eV lower.", "As a test of the program alone, VASP made r²SCAN+rVV10 single points on the same structures for 1099 steps of smaller fragments without spin. Its barriers differed from our DFT code's by a mean 0.004 eV (0.6% of their mean size), and by at most 0.03."], "outcome": "The top is a saddle that was converged on DFT's forces, with a negative curvature along its mode. DFT relaxations from its two sides gave the structures before and after it. Those could stop at 0.05 eV/Å, so either may be a shelf and no true minimum.", "top_above_the_reactants_eV": {"rev-vdW-DF2": 1.04, "r²SCAN+rVV10": 1.09, "optB88-vdW": 1.06, "RPBE": 0.95, "range": "0.14 eV, 14% of their mean size (0.05 eV without RPBE)"}, "reaction_energy_eV": {"rev-vdW-DF2": 0.47, "r²SCAN+rVV10": 0.48, "optB88-vdW": 0.49, "RPBE": 0.39, "range": "0.10 eV, 22% of their mean size (0.02 eV without RPBE)", "signs": "agree"}, "rates": {"about": "By transition-state theory, at kT/h over the highest in free energy of the top and the two sides, with no tunnelling, diffusion or count of equivalent paths. Where two fragments meet, a constant is per site, and is to be multiplied by both coverages. The adsorbate's atoms vibrate harmonically on a rigid slab, with imaginary modes and those under 50 cm⁻¹ raised to that, which understates the entropy of what is loosely bound.", "°C": [200, 300, 400], "forward": {"rev-vdW-DF2_zero_point_change_to_the_top_eV": -0.13, "rev-vdW-DF2_prefactor_over_the_top_at_300_°C_per_s": "1.3e+13", "log10_rate_constant_per_s": {"rev-vdW-DF2": [3.4, 5.1, 6.4], "r²SCAN+rVV10": [2.9, 4.7, 6.0], "optB88-vdW": [3.2, 5.0, 6.2], "RPBE": [4.3, 5.9, 7.0], "range": [1.4, 1.2, 1.0], "range_without_RPBE": [0.5, 0.4, 0.4]}}, "backward": {"rev-vdW-DF2_zero_point_change_to_the_top_eV": -0.09, "rev-vdW-DF2_prefactor_over_the_top_at_300_°C_per_s": "4.8e+12", "log10_rate_constant_per_s": {"rev-vdW-DF2": [7.6, 8.5, 9.1], "r²SCAN+rVV10": [7.2, 8.2, 8.9], "optB88-vdW": [7.6, 8.5, 9.2], "RPBE": [7.7, 8.6, 9.2], "range": [0.5, 0.4, 0.3], "range_without_RPBE": [0.4, 0.3, 0.3]}}}, "in_rev-vdW-DF2": {"apart": {"Ta(CH3O)4(NH3)*": "Ta to 1 N and 4 Ta; O to 1 Ta (×3)", "Ta(CH3OH)(CH3O)3(NH2)*": "Ta to 1 N and 4 Ta; O to 1 Ta (×2); N to 1 Ta"}, "along_the_path": {"before": {"eV_against_the_top_on_the_structures_mesh": -0.97, "parting_N22–H24_Å": 1.02, "forming_O11–H24_Å": 2.31, "bonded": "Ta to 1 N and 4 Ta; O to 1 Ta (×3)"}, "top": {"eV_against_the_top_on_the_structures_mesh": 0.0, "parting_N22–H24_Å": 1.47, "forming_O11–H24_Å": 1.1, "bonded": "Ta to 1 N and 4 Ta; O to 1 Ta (×3)"}, "after": {"eV_against_the_top_on_the_structures_mesh": -0.04, "parting_N22–H24_Å": 1.86, "forming_O11–H24_Å": 1.0, "bonded": "Ta to 1 N and 4 Ta; O to 1 Ta (×3)"}}, "at_the_top": {"bonds_to_the_slab_Å": {"Ta1–N(s)": [2.13], "Ta1–Ta(s)": [2.83, 3.0, 3.28, 3.35], "O6–Ta(s)": [2.06], "O16–Ta(s)": [2.12], "O21–Ta(s)": [2.11]}, "own_bonds_Å": {"Ta1–O6": 2.23, "C2–O6": 1.44, "Ta1–O11": 2.33, "C7–O11": 1.43, "Ta1–O16": 2.1, "C12–O16": 1.44, "Ta1–O21": 2.11, "C17–O21": 1.44, "Ta1–N22": 2.14}, "bader_charge_e": -0.46, "bader_charges_e": {"Ta1": 1.97, "C2": 0.45, "O6": -1.17, "C7": 0.49, "O11": -1.15, "C12": 0.47, "O16": -1.15, "C17": 0.46, "O21": -1.15, "N22": -1.22}, "work_function_eV": {"clean": 4.27, "with_it": 3.48}, "d_band_centre_of_the_bonded_atoms_when_clean_eV": 0.9, "largest_move_of_a_slab_atom_Å": 0.2, "wavenumbers_cm-1": "295i 43 61 80 93 113 124 128 139 144 149 157 166 172 184 193 203 248 249 260 286 295 306 332 342 378 394 419 441 485 530 620 680 906 977 986 995 1032 1122 1125 1127 1133 1141 1145 1148 1155 1343 1408 1411 1414 1424 1428 1430 1437 1439 1443 1448 1452 1458 1492 1901 2918 2919 2940 2941 2984 2987 3008 3014 3016 3026 3033 3040 3337 3429", "structure_Å": "Ta1 0.00 0.00 1.38; C2 -2.36 1.99 2.65; H3 -1.97 1.55 3.58; H4 -2.08 3.06 2.58; H5 -3.46 1.91 2.64; O6 -1.82 1.28 1.52; C7 0.52 -0.71 4.74; H8 0.75 -0.07 5.60; H9 -0.18 -1.49 5.06; H10 1.45 -1.19 4.40; O11 -0.08 0.07 3.71; C12 -2.61 -1.40 2.43; H13 -3.51 -0.81 2.21; H14 -2.90 -2.46 2.53; H15 -2.14 -1.05 3.36; O16 -1.66 -1.28 1.36; C17 0.39 -3.03 2.29; H18 1.23 -3.71 2.49; H19 -0.37 -3.55 1.69; H20 -0.06 -2.70 3.24; O21 0.91 -1.89 1.58; N22 0.91 1.73 2.25; H23 0.38 2.61 2.24; H24 0.54 0.94 3.43; H25 1.85 1.93 1.90; Ta(s) 0.41 0.84 -1.29; Ta(s) -1.97 -1.58 -0.72; Ta(s) -2.18 1.80 -0.44; Ta(s) 1.33 -1.94 -0.49; N(s) 1.74 0.02 0.15"}}, "run_times": ["a search for a fragment's poses with the learned potential PET-MAD (193 atoms): 1,954 s on 16 vCPUs (AMD EPYC).", "a search for a step's saddles with the learned potential PET-MAD (193 atoms): 3,132 s on 16 vCPUs (Intel Xeon).", "rev-vdW-DF2 search for a saddle and its ends in our DFT code, with the learned potential PET-MAD choosing the steps (193 atoms): 6,837 s on 16 vCPUs (Intel Xeon).", "rev-vdW-DF2 relaxation of a slab in our DFT code (168 atoms): 202 s on 16 vCPUs (Intel Xeon).", "a run of our DFT code that needed more memory, 2 runs (168 to 193 atoms): 312 to 1,094 s each on 16 vCPUs (AMD EPYC, Intel Xeon).", "rev-vdW-DF2 single point on a slab in our DFT code, with a search for lower electronic states, 2 runs (168 to 193 atoms): 890 to 1,150 s each on 32 vCPUs (AMD EPYC, Intel Xeon).", "r²SCAN+rVV10 single point on a slab in our DFT code, with a search for lower electronic states, 2 runs (168 to 193 atoms): 797 to 1,000 s each on 16 vCPUs (AMD EPYC, Intel Xeon).", "optB88-vdW single point on a slab in our DFT code, with a search for lower electronic states, 2 runs (168 to 193 atoms): 399 to 496 s each on 16 vCPUs (Intel Xeon).", "RPBE single point on a slab in our DFT code, with a search for lower electronic states, 2 runs (168 to 193 atoms): 317 to 431 s each on 16 vCPUs (AMD EPYC, Intel Xeon).", "rev-vdW-DF2 single point on a slab in our DFT code, with a search for lower electronic states (168 atoms): 192 s on 16 vCPUs (AMD EPYC).", "searches for saddles and their ends with a learned potential, and not DFT (193 atoms): 23 s on one shared H100.", "rev-vdW-DF2 force constants of an adsorbate by finite differences in our DFT code, 5 runs (193 atoms): 3,299 to 9,543 s each on 16 vCPUs (AMD EPYC, Intel Xeon)."]}